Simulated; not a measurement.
{"material": "amorphous Ta₅₈La₄₂ oxide", "family": "optical oxide films and glasses", "design": {"base": "Ta", "second": "La", "second_percent": 42, "third": null, "third_percent": 0, "fourth": null, "fourth_percent": 0}, "nominal_atomic_percent": {"La": 13.64, "O": 67.53, "Ta": 18.83}, "method": "One cell of this glass, which learned potentials quenched from the melt and DFT then relaxed. One cell's values scatter about the glass's. Springs kept the hot anions from pairing. So fast a quench leaves more disorder than a real glass has, and the composition may really crystallise or unmix. VASP then calculated the cells in r²SCAN+rVV10 at one k-point, without spin. A cell counts as relaxed if no force is over 0.15 eV/Å. A learned potential proposes how the ions follow a strain or a field, and directions in which it slides are pinned. That can leave one cell's modulus a fifth too high. The moduli are Voigt's averages, an upper bound. Neighbours are counted within 1.32 times the cation's usual distance to its three nearest anions, and their means are over the cations. The mean bond length averages each kind of bond's median. The formation energy is from the elements' crystals and molecules, whose runs had their own cutoff and k-meshes, with no correction. The electrons' responses are plain r²SCAN's. The spectrum is of independent electrons on a finer mesh, with the empty bands raised by HSE06's shift. Tauc's line is fitted where α is 30,000 to 200,000 per cm, and no gap is given where it ends well below the cells' lowest transitions. The index is at 633 nm, from ε∞ in a finite field, with that spectrum's dispersion.", "check_against_measurements": {"summary": "Against measurements on dense films and bulk glasses of oxides and oxynitrides, this method's mean error, and its root-mean-square error in a change, were: density 1% low and 5% (45 cases); Young's modulus 18% low and 21% (29 cases); index 1% high and 3% (34 cases); dielectric constant κ 3% low and 37% (76 cases); Tauc gap 13% low and 23% (31 cases, and 1 with no value). Over amorphous materials of all sorts, they were 1% high and 2% for 50 bond lengths, and 1% high and 13% for 53 coordination numbers. No formation energy or thermal conductivity was compared.", "properties": {"density": {"bar": "met", "least_change_taken_as_resolved": "12%"}, "Young's modulus": {"bar": "missed, with an error in a change of 21% (23% among films), against a bar of 11% and 64% for predicting no change", "least_change_taken_as_resolved": "26%"}, "refractive index": {"bar": "missed, with an error in a change of 4.1% among films, against a bar of 3.5% and 19% for predicting no change", "least_change_taken_as_resolved": "7%"}, "dielectric constant κ": {"bar": "missed, with an error in a change of 37% (45% among films), against a bar of 15% and 90% for predicting no change", "least_change_taken_as_resolved": "57%"}, "Tauc gap": {"bar": "missed, with an error in a change of 23%, against a bar of 9% and 39% for predicting no change", "least_change_taken_as_resolved": "26%"}, "mean bond length": {"bar": "missed, with an error in a change of 2.7% among films, against a bar of 2% and 22% for predicting no change", "least_change_taken_as_resolved": "4%"}, "mean coordination number": {"bar": "missed, with an error in a change of 13% (15% among films), against a bar of 10% and 69% for predicting no change", "least_change_taken_as_resolved": "17%"}}}, "known_limit": "In the comparison with measurements, five of nine films with much La or Zr had a calculated κ of 1.6 to 1.8 times the measured one, though two of LaLuO₃ had a third too little. So a rise in κ that comes from adding either may not be real.", "atoms_in_the_cell": {"La": 13, "O": 67, "Ta": 19}, "density_g_per_cm3": 7.574, "youngs_modulus_gpa": 100.899, "mean_coordination": 6.688, "mean_bond_length_angstrom": 2.221, "formation_energy_ev_per_atom": -3.373, "bulk_modulus_gpa": 93.961, "shear_modulus_gpa": 38.19, "failures": [], "structure_from_the_learned_potential": {"cubic_cell_side_angstrom": 11.372, "positions_angstrom": {"La": [[9.261, 1.0, 3.82], [4.785, 0.92, 8.455], [9.279, 1.31, 8.962], [4.807, 8.563, 0.142], [0.703, 10.75, 5.78], [0.187, 2.651, 0.407], [6.866, 6.467, 8.286], [9.341, 7.206, 5.39], [1.919, 2.869, 3.9], [2.409, 8.216, 3.409], [9.452, 9.044, 10.171], [3.205, 5.109, 9.422], [3.276, 8.346, 8.023]], "O": [[3.092, 7.07, 5.506], [7.217, 2.406, 3.999], [0.028, 1.542, 4.678], [6.023, 3.158, 1.388], [2.471, 1.13, 8.921], [10.831, 5.172, 0.451], [8.12, 10.562, 8.403], [10.896, 0.75, 1.933], [2.39, 0.746, 2.224], [4.297, 10.939, 10.55], [2.544, 3.641, 7.725], [8.154, 8.204, 3.608], [4.95, 3.302, 9.176], [11.358, 9.695, 0.414], [8.145, 5.266, 1.003], [7.841, 8.266, 6.915], [4.734, 9.941, 7.317], [2.967, 9.967, 5.061], [4.27, 2.803, 3.117], [4.453, 5.609, 3.135], [3.765, 0.982, 6.321], [4.792, 4.941, 0.062], [9.201, 1.666, 6.62], [8.914, 6.449, 9.59], [6.632, 1.548, 10.43], [10.086, 6.389, 3.035], [2.098, 9.465, 9.953], [7.615, 0.703, 2.114], [0.663, 9.95, 3.397], [7.265, 4.469, 10.011], [2.41, 4.241, 1.721], [5.294, 7.682, 9.429], [10.831, 3.386, 8.003], [1.646, 0.341, 11.297], [0.075, 1.379, 9.735], [9.519, 3.225, 10.563], [0.071, 3.693, 2.635], [4.624, 8.844, 2.875], [0.252, 7.405, 5.748], [4.704, 5.861, 7.323], [5.799, 6.995, 4.996], [1.831, 10.268, 7.64], [8.923, 0.092, 11.044], [9.148, 7.861, 0.805], [9.445, 3.366, 4.724], [1.456, 3.703, 10.142], [11.364, 7.644, 10.119], [7.76, 5.495, 3.645], [6.496, 7.44, 1.868], [9.185, 10.463, 5.544], [6.311, 9.691, 4.995], [5.84, 4.182, 5.414], [0.389, 4.337, 5.689], [6.426, 0.302, 6.579], [2.458, 9.439, 1.258], [1.855, 6.303, 7.739], [1.138, 7.086, 1.495], [1.352, 5.95, 3.793], [5.174, 0.44, 4.01], [6.881, 9.757, 0.015], [8.241, 5.287, 6.363], [10.815, 10.487, 8.834], [3.889, 2.354, 0.057], [2.867, 7.17, 10.682], [0.639, 1.435, 7.007], [5.289, 0.428, 1.405], [2.954, 4.525, 5.298]], "Ta": [[7.71, 4.205, 4.895], [1.309, 8.157, 11.247], [5.863, 1.679, 2.872], [1.457, 5.949, 5.954], [1.182, 11.018, 9.316], [1.264, 2.656, 8.539], [7.21, 0.153, 0.321], [10.686, 2.721, 6.194], [0.241, 5.559, 2.336], [4.248, 4.328, 1.855], [3.517, 0.642, 0.523], [5.919, 3.421, 10.738], [4.539, 10.861, 5.619], [9.183, 5.054, 10.832], [7.667, 10.213, 6.634], [6.157, 8.274, 3.735], [8.32, 6.886, 2.053], [4.513, 5.551, 5.488], [0.871, 10.815, 1.722]]}}, "structure_relaxed_by_dft": {"cubic_cell_side_angstrom": 11.146, "positions_angstrom": {"La": [[8.681, 0.669, 4.015], [4.344, 0.91, 8.23], [8.522, 2.156, 8.472], [5.111, 8.372, 0.273], [0.367, 10.034, 5.862], [10.868, 2.318, 0.261], [6.798, 6.178, 8.118], [9.335, 6.923, 5.353], [2.509, 2.081, 4.401], [2.528, 8.067, 3.51], [9.184, 8.803, 9.613], [2.643, 5.231, 9.546], [3.516, 8.388, 8.057]], "O": [[3.218, 6.989, 5.693], [6.815, 2.301, 3.812], [10.744, 1.14, 4.915], [5.831, 3.058, 1.175], [2.143, 1.341, 8.571], [11.007, 4.607, 0.97], [7.903, 10.821, 8.175], [10.439, 0.638, 2.002], [2.203, 0.678, 2.141], [3.73, 10.478, 10.018], [1.51, 4.525, 7.629], [7.997, 7.775, 3.487], [4.267, 3.272, 8.922], [10.974, 9.261, 0.602], [8.405, 4.824, 0.836], [7.936, 8.121, 7.253], [5.295, 9.966, 7.11], [3.122, 9.744, 5.087], [4.272, 2.935, 3.056], [4.646, 5.763, 3.351], [4.066, 1.037, 5.984], [4.642, 4.935, 0.051], [8.494, 2.393, 5.977], [8.871, 6.491, 9.314], [6.199, 1.466, 9.926], [10.025, 5.997, 3.096], [1.379, 9.087, 9.679], [7.402, 0.698, 1.924], [0.62, 9.664, 3.46], [6.901, 4.021, 9.36], [2.519, 4.602, 1.859], [5.533, 7.73, 9.308], [10.3, 3.167, 7.378], [1.268, 0.324, 10.978], [10.862, 1.346, 9.062], [9.696, 3.796, 9.873], [0.66, 3.484, 3.644], [4.729, 8.363, 2.74], [0.336, 7.646, 5.853], [4.455, 5.644, 7.635], [5.932, 6.65, 5.463], [2.08, 10.294, 7.501], [8.762, 1.023, 10.718], [9.225, 7.235, 0.644], [9.254, 3.386, 3.967], [1.279, 3.431, 9.958], [0.307, 6.544, 10.342], [7.393, 5.252, 3.603], [6.5, 6.861, 1.665], [9.047, 9.889, 5.548], [6.115, 9.075, 4.78], [5.71, 3.915, 5.652], [10.938, 5.009, 5.718], [6.777, 0.208, 5.512], [2.403, 9.388, 1.209], [1.85, 6.891, 7.871], [1.218, 6.908, 1.739], [1.479, 6.092, 4.112], [4.693, 0.365, 3.529], [7.282, 9.654, 10.891], [8.154, 5.084, 6.296], [10.632, 10.081, 8.184], [3.696, 2.053, 11.137], [3.048, 7.338, 10.665], [1.221, 2.369, 6.257], [5.18, 0.141, 1.006], [2.841, 4.429, 5.462]], "Ta": [[7.528, 3.882, 4.963], [1.324, 7.944, 0.122], [5.693, 1.611, 2.531], [1.456, 5.973, 6.206], [1.022, 10.843, 9.017], [0.89, 2.781, 8.181], [7.138, 0.318, 0.067], [10.502, 3.027, 5.415], [0.6, 5.176, 2.7], [4.325, 4.518, 1.97], [3.245, 0.353, 0.444], [5.466, 3.343, 10.31], [4.799, 10.558, 5.226], [9.778, 5.475, 10.678], [7.433, 9.906, 6.636], [6.093, 7.425, 3.688], [8.341, 6.301, 2.017], [4.436, 5.386, 5.794], [0.65, 10.533, 1.808]]}}, "run_times": ["melt and quench on the learned potential PET-MAD-S 1.6, 4 runs (98 to 99 atoms): 5,166 to 6,455 s each on 4 vCPUs (Intel Xeon).", "r²SCAN+rVV10 relaxation in VASP, 6 runs (98 to 99 atoms): 537 to 20,572 s each on 16 vCPUs (AMD EPYC, Intel Xeon).", "r²SCAN response to a field in VASP, 4 runs (98 to 99 atoms): 1,926 to 3,980 s each on 16 vCPUs (AMD EPYC).", "r²SCAN+rVV10 force constants in VASP, 4 runs (98 to 99 atoms): 919 to 1,114 s each on 16 vCPUs (AMD EPYC, Intel Xeon).", "r²SCAN+rVV10 elastic constants in VASP, 6 runs (98 to 99 atoms): 1,177 to 3,956 s each on 16 vCPUs (AMD EPYC, Intel Xeon).", "HSE06 levels in VASP, 4 runs (98 to 99 atoms): 301 to 461 s each on 16 vCPUs (AMD EPYC).", "r²SCAN optical spectrum in VASP, 4 runs (98 to 99 atoms): 917 to 1,857 s each on 16 vCPUs (AMD EPYC, Intel Xeon).", "melt and quench on the learned potential PET-MAD-S 1.6 (with VASP's single points, to correct its pressure), 2 runs (98 atoms): 5,837 to 5,846 s each on 4 vCPUs (AMD EPYC)."]}